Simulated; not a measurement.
{"formula": "C8H24N4O20P4", "space_group": "P-1", "property": "band gap", "method": {"name": "HSE06, without phonons or spin–orbit coupling, but for the values that name the coupling", "program": "dft", "known_error": "In our tests on crystals of molecules or rare-gas atoms, HSE06's gap was 2 to 4.6 eV narrower than our G₀W₀'s and 3.8 narrower than one measured band gap, though 0.3 above one edge of absorption."}, "notes": ["Coordinates of k are in the reciprocal axes of the conventional cell."], "structure": {"cell": {"a": 7.887, "b": 8.287, "c": 9.65, "alpha": 111.17, "beta": 106.23, "gamma": 98.68}, "sites": [["C", "2i", 0.1517, 0.3213, 0.0024], ["C", "2i", 0.2134, 0.2185, 0.8707], ["C", "2i", 0.305, 0.9974, 0.2304], ["C", "2i", 0.323, 0.1838, 0.3482], ["H", "2i", 0.0209, 0.3446, 0.9513], ["H", "2i", 0.1315, 0.0042, 0.6781], ["H", "2i", 0.1291, 0.2411, 0.0669], ["H", "2i", 0.1905, 0.213, 0.3192], ["H", "2i", 0.24, 0.8545, 0.0073], ["H", "2i", 0.2609, 0.554, 0.213], ["H", "2i", 0.2999, 0.0878, 0.5178], ["H", "2i", 0.2972, 0.5787, 0.0557], ["H", "2i", 0.3743, 0.3169, 0.5894], ["H", "2i", 0.4195, 0.4744, 0.1495], ["H", "2i", 0.4242, 0.2849, 0.3429], ["H", "2i", 0.5137, 0.1912, 0.5501], ["P", "2i", 0.1378, 0.7065, 0.4818], ["P", "2i", 0.213, 0.565, 0.7296], ["O", "2i", 0.0763, 0.3625, 0.6294], ["O", "2i", 0.0879, 0.0663, 0.7683], ["O", "2i", 0.1227, 0.6707, 0.6323], ["O", "2i", 0.1916, 0.9067, 0.5411], ["O", "2i", 0.1962, 0.6451, 0.8888], ["O", "2i", 0.2455, 0.5988, 0.4031], ["O", "2i", 0.2543, 0.9817, 0.0829], ["O", "2i", 0.3333, 0.8769, 0.2694], ["O", "2i", 0.3602, 0.2741, 0.8624], ["O", "2i", 0.3941, 0.5501, 0.7166], ["N", "2i", 0.2908, 0.4942, 0.1115], ["N", "2i", 0.3799, 0.1947, 0.5113]], "relaxed_in": "r²SCAN+rVV10", "starting_structure": "a measured one from the Crystallography Open Database"}, "values": {"band_gap_eV": 7.01, "gap_type": "indirect, but nearly direct", "valence_top_at": "zone-boundary point k = (0, 0.5, −0.5)", "conduction_bottom_at": "Γ", "least_direct_gap_eV": 7.03, "least_direct_gap_at": "Γ", "band_gap_with_spin_orbit_eV": 7.01}, "ground_state": {"method": "r²SCAN+rVV10", "program": "dft", "energy_above_hull_meV_per_atom": 91, "band_gap_eV": 5.62, "magnetic_order": "none"}, "notes_on_the_results": {"notes": ["Spin–orbit coupling doesn't change the gap in r²SCAN on this structure, and so is taken not to change HSE06's."]}, "run_times": {"this_property": ["HSE06 single point with band energies (60 atoms, 12 k-points, bands at 6 k-points): 32 s on 16 vCPUs (AMD EPYC).", "r²SCAN single point, 2 runs (60 atoms): 10 s (3×3×3 k-mesh) and 24 s (80 k-points) on 16 vCPUs.", "r²SCAN single point with band energies, 2 runs (60 atoms, 3×3×3 k-mesh): 16 s (bands at 29 k-points) and 34 s (bands at 92 k-points) on 16 vCPUs.", "r²SCAN+SOC single point with band energies (60 atoms, 3×3×3 k-mesh, with a search for the band edges over many further k-points): 36 s on 16 vCPUs (AMD EPYC).", "Together these used 41 vCPU-minutes.", "Of these, the runs added for a study of the band edges with spin–orbit coupling (methods run: r²SCAN, r²SCAN+SOC) used 32 vCPU-minutes.", "A calculation may also rest on runs that weren't added for it."]}}